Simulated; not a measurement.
{"formula": "Nd3Ni13B2", "space_group": "P6/mmm", "property": "sound speeds, the Debye temperature, and rough estimates of the thermal conductivity", "method": {"name": "Christoffel's equation for sound, starting from the crystal as relaxed in rVV10", "program": "VASP 6.6.1", "run_in": "rVV10", "by_quantity": ["Debye temperature, longitudinal speed of sound, transverse speed of sound: rVV10, from the elastic constants"], "in_general": "The elastic constants, from strained cells in the ground state's own method, give the speeds and the Debye temperature. Cahill's model gives the conductivity of a glass, and Slack's formula a rough one for the crystal, with no scattering calculated and the anharmonicity guessed from Poisson's ratio. In our test on 51 measured crystals, with r²SCAN's elastic constants, Slack's was typically off by a factor of 2.6, either way. The ground state's own program gives the stresses. Our own scripts fit the elastic constants to them, and apply the published formulas.", "caveats": ["Our PAW files hold the 4f electrons of Nd in the core, as those of a trivalent ion, so its 4f moments and levels are left out unless a method treats that shell by name."]}, "structure": {"cell": {"a": 5.066, "c": 10.995}, "sites": [["Nd", "1a", 0, 0, 0], ["Nd", "2e", 0, 0, 0.3281], ["Ni", "3g", 0.5, 0, 0.5], ["Ni", "4h", "1/3", "2/3", 0.3188], ["Ni", "6i", 0.5, 0, 0.1324], ["B", "2c", "1/3", "2/3", 0]], "relaxed_in": "rVV10", "starting_structure": "a measured one from the Crystallography Open Database"}, "values": {"longitudinal_sound_speed_of_a_polycrystal_in_km/s": 5.35, "shear_sound_speed_of_a_polycrystal_in_km/s": 2.85, "Debye_mean_of_the_sound_speeds_in_km/s": 3.18, "highest_sound_speed_in_any_direction_in_km/s": 5.67, "lowest_sound_speed_in_any_direction_in_km/s": 2.77, "acoustic_impedance_of_a_polycrystal_in_MRayl": 44.2, "Debye_temperature_from_the_elastic_constants_in_K": 397, "least_lattice_thermal_conductivity_at_300_K_by_Cahill's_model_in_W/(m_K)": 0.96, "lattice_thermal_conductivity_at_300_K_by_Slack's_formula_in_W/(m_K)": null}, "notes_on_the_results": {"notes": ["Sound, from the elastic constants by VASP's rVV10: in a polycrystal 5.35 km/s lengthwise and 2.85 in shear, from a bulk modulus of 147 GPa, a shear modulus of 67.3 GPa and a density of 8.27 g/cm³. Its acoustic impedance is 44.2 MRayl.", "The three waves' speeds in km/s are 5.30, 2.81 and 2.77 along a; 5.67, 2.77 and 2.77 along c. Over all directions they range from 2.77 to 5.67.", "Debye temperature: 397 K, from a mean speed of 3.18 km/s, which is over the single crystal's directions and weights the slowest waves most.", "Cahill's model gives 0.96 W/(m K) at 300 K for the conductivity that its lattice would have as a glass, which is roughly the least that it could have.", "In rVV10 it is a metal, whose electrons carry and scatter heat, so Slack's estimate is left out."]}, "run_times": {"this_calculation": ["The learned potential PET-OMat, finite-difference Hessian to precondition DFT's relaxation, 5 runs (18 atoms): 10 to 12 s each on 4 vCPUs (AMD EPYC), summing to 54 s.", "VASP, rVV10 relaxation in a fixed cell for the elastic constants, 5 runs (18 atoms, 864 k-points, spin-polarised): from 18 min (2 steps) to 6.4 h (5 steps) on 32 vCPUs (AMD EPYC), summing to 11 h.", "Together these used 341 vCPU-hours."]}}